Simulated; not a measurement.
{"formula": "Mg2SbN3", "space_group": "Cmc2_1", "property": "electronic permittivity and Born charges", "method": {"name": "HSE06 perturbation theory, with the ions held, on the structure from r²SCAN", "program": "dft", "known_error": "In our tests of HSE06 on 19 crystals without moments, the electronic permittivity was typically 2% from the measured one, and at worst 35% too low."}, "notes": ["The indices and the reflectance, at normal incidence, hold well below the gap and above the vibrations, and the polarisability is by Clausius and Mossotti's relation. A single permittivity is a mean over directions, and the single index and the reflectance follow from the mean electronic permittivity. The principal indices are listed lowest first, and the birefringence is their spread.", "Tensors have x along a and y in the plane of a and b, and a Born tensor is that of the atom at its site's listed position, with a row for each direction of the field. An element's sites are numbered in the structure's order.", "The structure's stability wasn't tested in HSE06.", "The values leave out spin–orbit coupling.", "The remaining notes are on the crystal's structure and ground state.", "The gap in r²SCAN is typically 20 to 30% too narrow, by our tests."], "structure": {"cell": {"a": 10.256, "b": 5.897, "c": 5.357}, "sites": [["Mg", "8b", 0.1703, 0.1622, 0], ["Sb", "4a", 0, 0.3245, 0.4942], ["N", "4a", 0, 0.347, 0.8752], ["N", "8b", 0.1605, 0.1745, 0.3894]], "relaxed_in": "r²SCAN", "starting_structure": "a calculated one from the Materials Project"}, "values": {"electronic_permittivity": 4.74, "refractive_index": 2.18, "principal_refractive_indices": [2.145, 2.149, 2.234], "birefringence": 0.089, "reflectance_below_the_gap": 0.137, "electronic_polarisability_Å3_per_formula_unit": 10.7, "electronic_permittivity_tensor": [[4.6, 0, 0], [0, 4.62, 0], [0, 0, 4.99]], "born_charges_e": [{"site": "Mg", "mean": 1.93, "tensor": [[1.95, 0.33, -0.16], [-0.24, 1.91, 0.14], [0.16, -0.12, 1.95]]}, {"site": "Sb", "mean": 3.44, "tensor": [[3.15, 0, 0], [0, 3.34, 0.48], [0, -0.54, 3.84]]}, {"site": "N1", "mean": -2.54, "tensor": [[-1.89, 0, 0], [0, -2.58, -0.48], [0, -0.49, -3.15]]}, {"site": "N2", "mean": -2.39, "tensor": [[-2.58, 0.09, 0.11], [0.33, -2.29, -0.13], [0.03, 0.01, -2.29]]}]}, "ground_state": {"method": "r²SCAN", "program": "dft", "energy_above_hull_meV_per_atom": 0, "magnetic_order": "none"}, "run_times": {"this_property": ["HSE06 single point (12 atoms, 36 k-points): 31 s on 16 vCPUs (AMD EPYC).", "HSE06 DFPT permittivity and Born charges with their ground state (12 atoms, 36 k-points, 6×6×6 k-mesh for the field's response in a reduced basis, 12-point k-mesh for the exact exchange in that response): 19 min on 16 vCPUs (AMD EPYC).", "Together these used 5.3 vCPU-hours."]}}